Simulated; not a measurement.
{"title": "Co-reactant's ligand exchange, on α-cristobalite SiO₂(101) with 4.9 single silanols per nm²: first AlMe₂Cl monomer binds at O–H and loses Me as CH₄; and in this step H₂ replaces the grafted group's Me with H, releasing CH₄", "sort": "co-reactant's ligand exchange", "process": "Steps of this sort occur in a co-reactant's half-cycle of atomic layer deposition. These molecules and this surface are one of many combinations that were calculated for comparison, and need not be a working process.", "equation": "O–AlMeCl* + H₂ → O–AlHCl* + CH₄", "notation": "A star marks what is bound to the surface. The atoms before a grafted atom count the surface's hydrogens that its ligands have taken, and it may be bonded to more. Me is methyl.", "surface": "α-cristobalite SiO₂(101) with 4.9 single silanols per nm², carrying the product of O–H* + AlMe₂Cl → O–AlMeCl* + CH₄. Its Al atom is bonded to one O and one OH of the face's own", "molecules": ["AlMe₂Cl, chlorodimethylaluminium (DMAC)", "H₂, hydrogen", "CH₄, methane"], "series": [{"series": "on α-cristobalite SiO₂(101) with 4.9 single silanols per nm²: first a precursor of Al binds at O–H and loses Me as CH₄; and in this step H₂ replaces the grafted group's Me with H, releasing CH₄", "what_changes": "the rest of the precursor", "here": "AlMe₂Cl monomer"}, {"series": "on α-cristobalite SiO₂(101) with 4.9 single silanols per nm²: first AlMe₂Cl monomer binds at O–H and loses Me as CH₄; and in this step HY replaces the grafted group's Me with Y, releasing CH₄", "what_changes": "the molecule HY", "here": "H₂"}], "method": {"slab": "The slab was cut from the bulk crystal, with two sheets of tetrahedra. Its lowest layers are held at the bulk's places, and their cut bonds are capped with H. Its top was annealed with the learned potential PET-MAD-S 1.6, and r²SCAN+rVV10 then chose among several forms. The cell has r²SCAN+rVV10's own lattice constants. For this record DFT relaxed all but the 40 held atoms of the slab's 117 (AlSi₃₂CH₁₈O₆₄Cl), in a periodic cell of 12.86 by 12.86 Å at 99° (1.63 nm²) that is 25 Å high. Any DFT that went into making the slab beforehand, as for its lattice constants, was done in our DFT code, another plane-wave PAW code.", "dft": "Plane-wave PAW DFT in VASP 6.6.1, with a cutoff of 500 eV, the Γ point alone, Gaussian smearing of 0.01 eV and a dipole correction. Each gas is one molecule in a box, at the same cutoff. The PAW datasets are VASP's Al, C_GW_new, Cl_h, H_GW, O_GW_new and Si, whose projectors are applied in real space on slabs. Structures were converged on r²SCAN+rVV10's own forces, to 0.03 eV/Å unless a doubt says otherwise, by our optimiser, in which a learned potential only chooses the next point. Each energy is then a single point from a fresh start, with its total moment held at a whole number. Where a closed shell on a slab had orbitals that polarise easily, or a narrow gap, a start with opposed moments was tried too, and a triplet if that won, if the gap was narrow or, in r²SCAN+rVV10, if one atom had filled and empty levels close together. A molecule with a small gap was tried at other total moments. Other methods began from r²SCAN+rVV10's moments, and on a slab kept an open shell's total. The lowest state is given, and that search can miss a lower one. The values in HSE06-D3(BJ), rev-vdW-DF2 and RPBE are such single points on r²SCAN+rVV10's structures, and not those methods' own minima or saddles. RPBE has no dispersion term, so can put a state that dispersion binds, as it does a large adsorbed molecule, far too high. Short launches in RPBE start each run, seed its spins, and print the charges of r²SCAN+rVV10's orbitals, which they then hold still. Their energies and forces, of which VASP can warn, aren't used.", "search": "Paths were searched with the potential PET-MAD (PET-MAD-S 1.6, learned from r²SCAN without spin), with D3(BJ) added. From 1 choice of reacting atoms it relaxed 204 poses with the bonds half made, tried to climb from 17 of them to saddles, and drove the bonds from 20 other starts, and found 37 paths, repeats included. A second learned potential made 127 further searches for saddles and relaxed 200 poses of the adsorbed gas. 6 of the lowest paths were then tried in DFT. The record gives one that runs downhill from the gas if there is one, and otherwise the lowest, preferring those without side reactions. Each saddle has a negative curvature in DFT, and was followed down on both sides. A lower path, or another reaction altogether, may exist. Any barrier between the gas and the path's start wasn't searched for in DFT.", "zero_point_terms": "They are harmonic, from the vibrations of 11 atoms at and around the reacting bonds, with all the others held. Each is for r²SCAN+rVV10's own states, and needn't suit a method whose value is between others. DFT's are from central differences of 0.03 Å, which soften the turning of an X–H, so that a free H₂'s or HF's reads up to about 200i cm⁻¹. "}, "known_errors": ["This sort of step missed our check against measurements. Against 4 measured apparent activation energies, of silanes with silica's OH and of water with Al–CH₃, with zero-point terms added, r²SCAN+rVV10 was off by 0.27 eV on average (31% of their mean size), and too low in 2. On the same structures the error was 0.26 eV (30%) in HSE06-D3(BJ), 0.28 eV (33%) in rev-vdW-DF2, 0.48 eV (56%) in RPBE. Of 5 differences over 0.3 eV between those cases, r²SCAN+rVV10 had the right sign in 3, and was off by 0.45 eV (55%) on average. One reference was measured in supercritical CO₂, and one is our slope through two measured rates. No barrier of a metal precursor, or on a nitride, was checked. As a rough test of energies, one molecule's ligand exchanges in r²SCAN+rVV10 released this share of a whole cycle's measured heat, which includes the film's condensation: 72% for Al₂O₃. These checks, and any counts of repeated searches, are from calculations in our DFT code, another code. On our DFT code's structures for 81 cases, VASP's barriers and energies differed from that code's by a mean 0.016 eV in r²SCAN+rVV10 (1.4% of their mean size), by 0.009 eV or less in HSE06-D3(BJ) and RPBE (under 1%), and by 0.031 eV in rev-vdW-DF2 (3%). In the 38 quickest of 64 cases that were repeated whole, r²SCAN+rVV10's values differed by a median 0.013 eV (1%). But three of those searches ended with another path or site, and had values up to fourfold, or 1.5 eV, apart.", "In 97 random steps of this kind, searched with one potential, a second search with twice the tries found a path more than 0.1 eV lower, or one with no barrier, in 16, where barriers averaged 0.9 eV. Three slower ones hadn't ended, and neither search can find a mechanism that wasn't among its routes.", "In our DFT code, a finer k-mesh moved barriers and reaction energies by under 0.01 eV on average (under 1%), and by 0.17 eV at most.", "Energies are electronic ones, extrapolated to no smearing, with no zero-point, thermal or entropy terms and no spin–orbit coupling. They hold for this slab and coverage, and the slab's size wasn't varied for this case."], "reacting_bonds": {"site_and_mechanism": "at the grafted Al, with the molecule's hydrogen going straight to the Me", "bonds_to_form": ["H119–C113", "Al112–H118"], "bonds_to_break": ["H118–H119", "Al112–C113"]}, "outcome": "One saddle was found on the path.", "values": [{"quantity": "barrier", "definition": "The energy of the saddle less that of the path's start.", "eV": {"r²SCAN+rVV10": 1.81, "HSE06-D3(BJ)": 1.89, "rev-vdW-DF2": 1.88, "RPBE": 1.94}, "agreement": "The slab's 3 methods with dispersion span 0.08 eV, or 4% of r²SCAN+rVV10's value.", "zero_point_term_to_add_eV": {"r²SCAN+rVV10": 0.08}}, {"quantity": "saddle's energy from the gas", "definition": "The energy of the saddle less that of the reactants apart. It's negative where the saddle lies below the gas's level.", "eV": {"r²SCAN+rVV10": 1.74, "HSE06-D3(BJ)": 1.81, "rev-vdW-DF2": 1.81, "RPBE": 1.98}, "agreement": "The slab's 3 methods with dispersion agree on the sign, and span 0.07 eV, or 4% of r²SCAN+rVV10's value. RPBE, without dispersion, has the same sign as r²SCAN+rVV10.", "zero_point_term_to_add_eV": {"r²SCAN+rVV10": 0.13}}, {"quantity": "reverse barrier", "definition": "The energy of the saddle less that of the path's end.", "eV": {"r²SCAN+rVV10": 2.07, "HSE06-D3(BJ)": 2.18, "rev-vdW-DF2": 2.1, "RPBE": 2.2}, "agreement": "The slab's 3 methods with dispersion span 0.11 eV, or 5% of r²SCAN+rVV10's value.", "zero_point_term_to_add_eV": {"r²SCAN+rVV10": -0.07}}, {"quantity": "largest rise", "definition": "Each method's own largest rise from one state to a later one, between the reactants and the products, among the states that it calculated. In r²SCAN+rVV10 it's from the path's start to the saddle.", "eV": {"r²SCAN+rVV10": 1.81, "HSE06-D3(BJ)": 1.89, "rev-vdW-DF2": 1.88, "RPBE": 1.98}, "agreement": "The slab's 3 methods with dispersion span 0.08 eV, or 4% of r²SCAN+rVV10's value.", "zero_point_term_to_add_eV": {"r²SCAN+rVV10": 0.08}}, {"quantity": "adsorption energy", "definition": "The energy of the path's start less that of the reactants apart. It's negative where the gas binds, before it reacts. Only places near the reacting sites were searched.", "eV": {"r²SCAN+rVV10": -0.07, "HSE06-D3(BJ)": -0.09, "rev-vdW-DF2": -0.07, "RPBE": 0.04}, "agreement": "The slab's 3 methods with dispersion agree on the sign, and span 0.02 eV. RPBE, without dispersion, has the opposite sign to r²SCAN+rVV10.", "zero_point_term_to_add_eV": {"r²SCAN+rVV10": 0.05}}, {"quantity": "reaction energy", "definition": "The energy of the products apart less that of the reactants apart. It's negative where the step releases energy. The surface after was relaxed from this path's end, and may not be in its lowest form.", "eV": {"r²SCAN+rVV10": -0.14, "HSE06-D3(BJ)": -0.18, "rev-vdW-DF2": -0.14, "RPBE": -0.29}, "agreement": "The slab's 3 methods with dispersion agree on the sign, and span 0.04 eV, or 29% of r²SCAN+rVV10's value. RPBE, without dispersion, has the same sign as r²SCAN+rVV10.", "zero_point_term_to_add_eV": {"r²SCAN+rVV10": 0.18}}, {"quantity": "reaction energy before anything leaves", "definition": "The energy of the path's end less that of the reactants apart.", "eV": {"r²SCAN+rVV10": -0.33, "HSE06-D3(BJ)": -0.37, "rev-vdW-DF2": -0.29, "RPBE": -0.22}, "agreement": "The slab's 3 methods with dispersion agree on the sign, and span 0.08 eV, or 24% of r²SCAN+rVV10's value. RPBE, without dispersion, has the same sign as r²SCAN+rVV10.", "zero_point_term_to_add_eV": {"r²SCAN+rVV10": 0.2}}, {"quantity": "desorption energy of what leaves", "definition": "The energy of the products apart less that of the path's end. It includes the surface's relaxation afterwards, and no barrier to it was searched for.", "eV": {"r²SCAN+rVV10": 0.19, "HSE06-D3(BJ)": 0.19, "rev-vdW-DF2": 0.15, "RPBE": -0.07}, "agreement": "The slab's 3 methods with dispersion agree on the sign, and span 0.04 eV, or 21% of r²SCAN+rVV10's value. RPBE, without dispersion, has the opposite sign to r²SCAN+rVV10.", "zero_point_term_to_add_eV": {"r²SCAN+rVV10": -0.02}}], "rate_constants": {"about": "log₁₀ of rates in s⁻¹ over one saddle at one site, by harmonic transition-state theory. Each takes its method's energies, and r²SCAN+rVV10's quantum vibrations of the atoms that the zero-point terms cover, with those under 50 cm⁻¹ raised to that. The spread is that of the methods with dispersion. It isn't the whole error, since tunnelling, other paths, anharmonic motion and the other atoms' entropy are left out. None is given where a barrier is too low for the theory, or from a molecule that the method binds by under 3kT. They haven't been checked against measurements, and aren't rates of growth or etching.", "tables": [{"of": "From the gas over the saddle. It's for a free site and an ideal gas at 1 Torr, and holds while adsorbed molecules mostly desorb again. None is given where they would mostly fill the site.", "rates": [{"celsius": 100, "log10_per_second": {"r²SCAN+rVV10": -20.9, "HSE06-D3(BJ)": -21.8, "rev-vdW-DF2": -21.8, "RPBE": -24.2}, "spread_in_decades": 0.9}, {"celsius": 200, "log10_per_second": {"r²SCAN+rVV10": -15.8, "HSE06-D3(BJ)": -16.5, "rev-vdW-DF2": -16.5, "RPBE": -18.3}, "spread_in_decades": 0.7}, {"celsius": 300, "log10_per_second": {"r²SCAN+rVV10": -12.5, "HSE06-D3(BJ)": -13.0, "rev-vdW-DF2": -13.0, "RPBE": -14.6}, "spread_in_decades": 0.5}, {"celsius": 400, "log10_per_second": {"r²SCAN+rVV10": -10.1, "HSE06-D3(BJ)": -10.6, "rev-vdW-DF2": -10.6, "RPBE": -11.9}, "spread_in_decades": 0.5}]}, {"of": "Backwards from the path's end over the saddle. The molecule can desorb instead, so this doesn't rank gases by how readily they react.", "rates": [{"celsius": 100, "log10_per_second": {"r²SCAN+rVV10": -15.9, "HSE06-D3(BJ)": -17.4, "rev-vdW-DF2": -16.3, "RPBE": null}, "spread_in_decades": 1.5}, {"celsius": 200, "log10_per_second": {"r²SCAN+rVV10": -10.3, "HSE06-D3(BJ)": -11.4, "rev-vdW-DF2": -10.6, "RPBE": null}, "spread_in_decades": 1.1}, {"celsius": 300, "log10_per_second": {"r²SCAN+rVV10": -6.6, "HSE06-D3(BJ)": -7.6, "rev-vdW-DF2": null, "RPBE": null}}]}]}, "notes": ["A separate search over sites and conformers found no product of this equation alone that lies more than 0.05 eV below this path's.", "HSE06-D3(BJ)'s exact exchange is on VASP's coarser grid (PRECFOCK = Fast). "], "states": {"about": "All of these are r²SCAN+rVV10's, unless a key names another method. An atom's number is its place in the cell, and a bonded neighbour is any atom within about 1.3 times the sum of the covalent radii, which at a saddle can be a mere contact. Energies count from the surface before the step, with any arriving gas far away. An imaginary wavenumber is from DFT's curvature along a direction that the optimiser's model gave, so its size is roughly a lower limit. Stiff vibrations are the harmonic ones above 1300 cm⁻¹, of the atoms around the reacting bonds alone. A slab's gap and edges are those of the whole thin slab at its k-points, surface states and underside included, so they aren't the material's own. Where a molecule has no bound empty level, its LUMO is a state of its box. The dipole is the whole cell's, and is positive where its positive end is on top. Bader's charges are from VASP's smooth valence density, in basins that critic2 found, and in tests lay up to 0.23 e from those of our DFT code (about 6% of Si's, and 10% of H's). ", "in_order": [{"state": "the surface before the step", "is": "a minimum", "lengths_Å": {"Al112–C113": 1.93}, "stiff_vibrations_per_cm": [1439, 1440, 3009, 3088, 3090, 3502], "bonded_neighbours_Å": {"Al112": "O98 1.73, O105 1.95, C113 1.93, Cl117 2.15", "C113": "H114 1.09, H116 1.10, H115 1.10, Al112 1.93"}, "bader_charges_e": {"Al112": 2.4, "C113": -0.7}, "gap_eV": {"r²SCAN+rVV10": 5.51, "HSE06-D3(BJ)": 6.39}, "band_edges_from_the_vacuum_eV": {"r²SCAN+rVV10": {"highest_filled": -7.32, "lowest_empty": -1.82}, "HSE06-D3(BJ)": {"highest_filled": -7.99, "lowest_empty": -1.6}}, "dipole_e_Å": -0.3}, {"state": "the arriving gas", "is": "a molecule of H₂", "lengths_Å": {"H118–H119": 0.74}, "stiff_vibrations_per_cm": [4388], "bonded_neighbours_Å": {"H118": "H119 0.74", "H119": "H118 0.74"}, "bader_charges_e": {"H118": 0.0, "H119": 0.0}, "homo_lumo_gap_eV": {"r²SCAN+rVV10": 10.86, "HSE06-D3(BJ)": 11.46}}, {"state": "the path's start", "is": "a minimum", "energy_eV": -0.07, "lengths_Å": {"H119–C113": 5.03, "Al112–H118": 3.6, "H118–H119": 0.75, "Al112–C113": 1.93}, "stiff_vibrations_per_cm": [1439, 1441, 3011, 3089, 3091, 3502, 4337], "bonded_neighbours_Å": {"Al112": "O98 1.73, O105 1.95, C113 1.93, Cl117 2.15", "C113": "H114 1.09, H116 1.10, H115 1.10, Al112 1.93", "H118": "H119 0.75", "H119": "H118 0.75"}, "bader_charges_e": {"Al112": 2.4, "C113": -0.69, "H118": 0.03, "H119": -0.03, "sum over the atoms from the gas": 0.0}, "gap_eV": {"r²SCAN+rVV10": 5.54, "HSE06-D3(BJ)": 6.43}, "dipole_e_Å": -0.31}, {"state": "the saddle", "is": "a saddle", "energy_eV": 1.74, "lengths_Å": {"H119–C113": 1.38, "Al112–H118": 1.73, "H118–H119": 1.14, "Al112–C113": 2.17}, "angles_deg": {"H118–H119–C113": 164, "Al112–C113–H119": 50, "H119–H118–Al112": 67, "C113–Al112–H118": 79}, "imaginary_wavenumber_per_cm": 1266, "bonded_neighbours_Å": {"Al112": "H119 1.66, H118 1.73, O98 1.72, O105 2.06, Cl117 2.16, C113 2.17", "C113": "H115 1.09, H114 1.10, H116 1.10, H119 1.38, Al112 2.17", "H118": "Al112 1.73", "H119": "C113 1.38, Al112 1.66"}, "bader_charges_e": {"Al112": 2.45, "C113": -0.48, "H118": -0.52, "H119": 0.14}, "gap_eV": {"r²SCAN+rVV10": 4.61, "HSE06-D3(BJ)": 5.34}, "dipole_e_Å": -0.1}, {"state": "the path's end", "is": "a minimum", "energy_eV": -0.33, "lengths_Å": {"H119–C113": 1.09, "Al112–H118": 1.57, "H118–H119": 3.81, "Al112–C113": 4.38}, "bonded_neighbours_Å": {"Al112": "H118 1.57, O98 1.72, O105 1.94, Cl117 2.15", "C113": "H114 1.09, H119 1.09, H115 1.09, H116 1.09", "H118": "Al112 1.57", "H119": "C113 1.09"}, "bader_charges_e": {"Al112": 2.38, "C113": 0.0, "H118": -0.7, "H119": -0.05}, "gap_eV": {"r²SCAN+rVV10": 5.99, "HSE06-D3(BJ)": 6.85}, "dipole_e_Å": -0.25}, {"state": "the surface after the step", "is": "a minimum", "lengths_Å": {"Al112–H118": 1.57}, "stiff_vibrations_per_cm": [1983, 3497], "bonded_neighbours_Å": {"Al112": "H118 1.57, O98 1.73, O105 1.94, Cl117 2.15", "H118": "Al112 1.57"}, "bader_charges_e": {"Al112": 2.38, "H118": -0.7}, "gap_eV": {"r²SCAN+rVV10": 5.94, "HSE06-D3(BJ)": 6.81}, "band_edges_from_the_vacuum_eV": {"r²SCAN+rVV10": {"highest_filled": -7.81, "lowest_empty": -1.87}, "HSE06-D3(BJ)": {"highest_filled": -8.45, "lowest_empty": -1.64}}, "dipole_e_Å": -0.38}, {"state": "the leaving gas", "is": "a molecule of CH₄", "lengths_Å": {"H119–C113": 1.09}, "bonded_neighbours_Å": {"C113": "H116 1.09, H115 1.09, H119 1.09, H114 1.09", "H119": "C113 1.09"}, "bader_charges_e": {"C113": 0.05, "H119": -0.05}, "homo_lumo_gap_eV": {"r²SCAN+rVV10": 9.67, "HSE06-D3(BJ)": 10.15}}]}, "structures": {"about": "Positions in Å of the reacting groups and the atoms that hold them, with the vacuum along +z. The slab is periodic in its plane, so two bonded atoms may be printed a cell apart. The minima and saddles are r²SCAN+rVV10's.", "the path's start": "O98 1.63 11.29 13.85; O105 4.59 11.36 14.03; Al112 2.90 11.37 15.02; C113 3.14 9.89 16.24; H114 2.30 9.83 16.95; H115 4.05 9.99 16.84; H116 3.18 8.93 15.72; Cl117 3.01 13.36 15.85; H118 -0.63 12.03 15.14; H119 -1.27 12.19 15.49", "the saddle": "O98 1.70 11.27 13.83; O105 4.53 11.40 14.05; Al112 2.78 11.66 15.11; C113 3.56 10.01 16.30; H114 3.21 9.48 17.19; H115 4.56 10.39 16.53; H116 3.60 9.26 15.50; Cl117 3.42 13.66 15.58; H118 1.62 11.58 16.40; H119 2.44 10.80 16.50", "the path's end": "O98 1.70 11.26 13.83; O105 4.62 11.64 14.14; Al112 2.92 11.41 15.03; C113 7.24 11.15 15.71; H114 8.16 10.90 16.24; H115 7.51 11.60 14.75; H116 6.69 10.22 15.57; Cl117 2.76 13.31 16.03; H118 3.26 10.20 15.97; H119 6.66 11.85 16.31"}, "run_times": ["search for the lowest product with the learned potential PET-MAD and D3(BJ), 2 runs (119 to 122 atoms): 250 to 595 s each on 16 vCPUs (AMD EPYC).", "first guesses at the step's saddles with the learned potential PET-MAD and D3(BJ), 2 runs (119 to 122 atoms): 330 to 527 s each on 16 vCPUs (AMD EPYC).", "relaxations with a learned potential, and not DFT, 3 runs (114 to 119 atoms): 7 to 47 s each on one shared H100.", "checks of the proposed structures with the learned potential PET-MAD and D3(BJ), 3 runs (119 to 122 atoms): 39 to 322 s each on 8 vCPUs (AMD EPYC, Intel Xeon).", "r²SCAN+rVV10 relaxation in VASP, with the learned potential PET-MAD choosing the steps (112 atoms): 765 s on 16 vCPUs (AMD EPYC).", "r²SCAN+rVV10 single point in VASP, after a rough start in RPBE, 17 runs (112 to 119 atoms): 230 to 461 s each on 32 vCPUs (AMD EPYC, Intel Xeon).", "r²SCAN+rVV10 relaxation of a molecule in VASP, with the learned potential PET-MAD choosing the steps, 4 runs (2 to 10 atoms): 76 to 507 s each on 8 vCPUs (AMD EPYC).", "r²SCAN+rVV10 single point of a molecule in VASP, after a rough start in RPBE, 4 runs (2 to 10 atoms): 76 to 121 s each on 8 vCPUs (AMD EPYC).", "r²SCAN+rVV10 relaxation in VASP, with the learned potential PET-MAD choosing the steps, 13 runs (114 to 119 atoms): 294 to 14,186 s each on 32 vCPUs (AMD EPYC, Intel Xeon).", "search for the step's paths with the learned potential PET-MAD and D3(BJ) (119 atoms): 2,351 s on 16 vCPUs (AMD EPYC).", "searches for saddles and their ends with a learned potential, and not DFT, 3 runs (119 atoms): 11 to 126 s each on one shared H100.", "turning groups about their bonds, with no energies: 3 s on 4 vCPUs (AMD EPYC).", "r²SCAN+rVV10 search for saddles and their ends in VASP, with the learned potential PET-MAD choosing the steps (119 atoms): 7,888 s on 32 vCPUs (Intel Xeon).", "rev-vdW-DF2 single point of a molecule in VASP, after a rough start in RPBE, 2 runs (2 to 5 atoms): 25 to 33 s each on 8 vCPUs (AMD EPYC).", "RPBE single point of a molecule in VASP, after a rough start in RPBE, 2 runs (2 to 5 atoms): 20 s each on 8 vCPUs (AMD EPYC).", "HSE06-D3(BJ) single point of a molecule in VASP, after a rough start in RPBE, 2 runs (2 to 5 atoms): 20 to 29 s each on 8 vCPUs (AMD EPYC).", "rev-vdW-DF2 single point in VASP, after a rough start in RPBE, 5 runs (114 to 119 atoms): 191 to 216 s each on 16 vCPUs (AMD EPYC).", "RPBE single point in VASP, after a rough start in RPBE, 5 runs (114 to 119 atoms): 127 to 306 s each on 16 vCPUs (AMD EPYC, Intel Xeon).", "HSE06-D3(BJ) single point in VASP, after a rough start in RPBE, 5 runs (114 to 119 atoms): 310 to 903 s each on 32 vCPUs (AMD EPYC, Intel Xeon).", "r²SCAN+rVV10 force constants by finite differences in VASP, 5 runs (114 to 119 atoms): 2,894 to 6,229 s each on 32 vCPUs (AMD EPYC, Intel Xeon).", "r²SCAN+rVV10 force constants by finite differences in VASP, 2 runs (2 to 5 atoms): 261 to 693 s each on 8 vCPUs (AMD EPYC)."]}